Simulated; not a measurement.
{"formula": "CaIn2TiO6", "space_group": "R3", "property": "infrared spectrum", "method": {"name": "r²SCAN, from the harmonic vibrations at Γ and the Born charges", "program": "dft", "known_error": "In our tests of r²SCAN on 200 measured infrared and Raman lines of 41 crystals, half of the frequencies were within 1.6% and nine in ten within 7%, soft ones worst, but no intensity was compared with a measurement."}, "notes": ["By symmetry, the optical modes are 9A + 9E, seen in both Raman and infrared spectra.", "Only a few kinds of bond are examined in naming a mode's motion, so it may also stretch others.", "The lines are at their harmonic, transverse frequencies. Stability away from Γ wasn't calculated. Intensities are areas, averaged over directions and for a mole of the formula as it's written. A relative one has the largest as 100. Brackets give the direction of the field that is absorbed. Only the main shares of the kinetic energy are given.", "The remaining notes are on the crystal's structure and ground state.", "In a wide-gap oxide of Ti, V, Nb, Ta, Mo or W, the gap in r²SCAN is typically 0 to 15% below the measured edge of absorption, by our tests."], "values": {"infrared_active_lines": 18, "strongest_line_cm-1": 415, "its_intensity_km_per_mol": 2971, "total_intensity_km_per_mol": 9949, "highest_polar_longitudinal_frequency_cm-1": 675, "lines": [{"frequency_cm-1": 128, "symmetry": "A (∥ c)", "relative_intensity": 0, "raman_active": true, "kinetic_energy": "In 75%"}, {"frequency_cm-1": 173, "symmetry": "E (⊥ c)", "relative_intensity": 2, "raman_active": true, "kinetic_energy": "In 89%"}, {"frequency_cm-1": 203, "symmetry": "A (∥ c)", "relative_intensity": 0, "raman_active": true, "kinetic_energy": "Ca 51%, In 32%"}, {"frequency_cm-1": 226, "symmetry": "E (⊥ c)", "relative_intensity": 7, "raman_active": true, "kinetic_energy": "Ca 33%, In 32%, O 21%"}, {"frequency_cm-1": 230, "symmetry": "A (∥ c)", "relative_intensity": 39, "raman_active": true, "kinetic_energy": "O 55%, In 23%, Ca 22%"}, {"frequency_cm-1": 247, "symmetry": "E (⊥ c)", "relative_intensity": 28, "raman_active": true, "kinetic_energy": "O 77%, Ca 18%"}, {"frequency_cm-1": 276, "symmetry": "E (⊥ c)", "relative_intensity": 3, "raman_active": true, "kinetic_energy": "O 49%, Ca 27%, Ti 17%"}, {"frequency_cm-1": 315, "symmetry": "E (⊥ c)", "relative_intensity": 42, "raman_active": true, "kinetic_energy": "O 68%, Ti 28%"}, {"frequency_cm-1": 362, "symmetry": "A (∥ c)", "relative_intensity": 6, "raman_active": true, "kinetic_energy": "O 61%, Ti 30%"}, {"frequency_cm-1": 365, "symmetry": "A (∥ c)", "relative_intensity": 9, "raman_active": true, "kinetic_energy": "O 62%, Ti 27%"}, {"frequency_cm-1": 394, "symmetry": "E (⊥ c)", "relative_intensity": 31, "raman_active": true, "kinetic_energy": "O 82%"}, {"frequency_cm-1": 415, "symmetry": "E (⊥ c)", "relative_intensity": 100, "raman_active": true, "kinetic_energy": "O 86%", "motion": "stretches Ti–O"}, {"frequency_cm-1": 428, "symmetry": "A (∥ c)", "relative_intensity": 20, "raman_active": true, "kinetic_energy": "O 95%"}, {"frequency_cm-1": 448, "symmetry": "A (∥ c)", "relative_intensity": 24, "raman_active": true, "kinetic_energy": "O 93%", "motion": "stretches Ti–O"}, {"frequency_cm-1": 480, "symmetry": "E (⊥ c)", "relative_intensity": 21, "raman_active": true, "kinetic_energy": "O 92%", "motion": "stretches Ti–O"}, {"frequency_cm-1": 575, "symmetry": "E (⊥ c)", "relative_intensity": 0, "raman_active": true, "kinetic_energy": "O 96%"}, {"frequency_cm-1": 626, "symmetry": "A (∥ c)", "relative_intensity": 0, "raman_active": true, "kinetic_energy": "O 99%"}, {"frequency_cm-1": 644, "symmetry": "A (∥ c)", "relative_intensity": 1, "raman_active": true, "kinetic_energy": "O 100%", "motion": "stretches Ti–O"}]}, "structure": {"cell": {"a": 5.449, "c": 14.524}, "sites": [["Ca", "3a", 0, 0, 0], ["In", "3a", 0, 0, 0.2178], ["In", "3a", 0, 0, 0.7209], ["Ti", "3a", 0, 0, 0.5118], ["O", "9b", 0.0282, 0.338, 0.1181], ["O", "9b", 0.0676, 0.6858, 0.2745]], "relaxed_in": "r²SCAN", "starting_structure": "a calculated one from the Alexandria database"}, "ground_state": {"method": "r²SCAN", "program": "dft", "energy_above_hull_meV_per_atom": 95, "magnetic_order": "none"}, "notes_on_the_results": {"notes": ["The Born charges, as means over directions and each element's atoms, are 2.58 for Ca, 3.42 for In, 5.16 for Ti and −2.43 for O. A line's dipole needn't follow from the mean Born charges, since their principal values run from 2.55 to 4.07 for In and from −3.88 to −1.50 for O."]}, "run_times": {"this_property": ["r²SCAN DFPT Γ-point phonons, permittivity and Born charges with their ground state (10 atoms, 98 k-points, further k-points of its own for the field's response): 28 s on 16 vCPUs (Intel Xeon)."]}}